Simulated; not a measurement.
{"formula": "La3Rh2Pd2Ge4", "space_group": "Immm", "property": "Bader charges", "method": {"name": "r²SCAN, with Bader's analysis of the density", "program": "our DFT code", "known_error": "In our tests on over 100 crystals, our DFT code's and VASP's mean charges of an element differed by 0.01 e in the median, and by about 0.3 e at most, in perchlorates, where our DFT code's match a calculation with all the electrons."}, "notes": ["Sites are numbered by element in the order of the structure's list, and are given only where an element's atoms differ by 0.05 e or more.", "A Bader charge is not an oxidation state: in a salt it's usually smaller, and in an alloy it also counts how the atoms share the space.", "Our own script averages the atoms' charges, and gives any maximum of the density on a bond between two like atoms of a non-metal or metalloid to those atoms.", "Electrons between the atoms, as in an electride, count as an atom's unless the density has a maximum there."], "caution": "The crystal's structure or ground state is in some doubt; see the notes after the results.", "structure": {"cell": {"a": 4.239, "b": 4.312, "c": 25.237}, "sites": [["La", "2a", 0, 0, 0], ["La", "4j", 0.5, 0, 0.3557], ["Rh", "4j", 0.5, 0, 0.0986], ["Pd", "4i", 0, 0, 0.2489], ["Ge", "4i", 0, 0, 0.4503], ["Ge", "4j", 0.5, 0, 0.1958]], "relaxed_in": "r²SCAN", "starting_structure": "a calculated one from the Open Quantum Materials Database"}, "values": {"mean_charges_e": {"La": 1.58, "Rh": -1.04, "Pd": -0.58, "Ge": -0.38}, "charges_of_unlike_sites_e": {"Ge1": -0.66, "Ge2": -0.09}, "mean_basin_volumes_Å3": {"La": 21.8, "Rh": 23.7, "Pd": 19.4, "Ge": 19.8}}, "ground_state": {"method": "r²SCAN", "program": "our DFT code", "energy_above_hull_meV_per_atom": 76, "magnetic_order": "none"}, "notes_on_the_results": {"notes": ["The remaining notes are on the crystal's structure and ground state.", "The crystal lies 76 meV per atom above another structure of this formula, one from OQMD in space group Immm too but with its atoms arranged differently."]}, "run_times": {"this_property": ["Our DFT code, r²SCAN single point with Bader charges (11 atoms, 400 k-points): 53 s on 4 vCPUs (Intel Xeon)."]}}